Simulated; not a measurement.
{"formula": "CaGaAlSe4", "space_group": "P4/nbm", "property": "orbital make-up of the electronic states", "method": {"name": "r²SCAN+rVV10, with Löwdin's projections of the states", "program": "our DFT code", "known_error": "In our tests on 61 crystals, our DFT code and VASP agreed within 0.05 eV on a centre and 1 point on a share nine times in ten, but another choice of orbitals often changes a share by 10 to 60% of itself, and typically moves a centre by 0.1 eV, or by 0.3 for an early metal's d and 0.7 for a metal's p."}, "notes": ["Our DFT code projects the states on free atoms' orbitals, made orthogonal by Löwdin's method, and our own script averages over energy, so counts and shares are approximate.", "A shell's centre is the mean energy of the middle 80% of its filled states, over all its element's atoms, and its marks are the means around their 10% and 90% points. Its count includes its share of the bonds, so a formally empty shell has one too.", "Energies are from the valence-band top, and states are counted down to −17 eV. A shell may have gaps between its marks, so its centre is a mean and needn't be a level. Weight in a distant band can pull a mark far out, and the centre too.", "The shares of the highest filled and the lowest empty state are means over any states that are degenerate with them. Those within 0.3 eV can differ, since a flatter band nearby can outweigh that state.", "The rest of the states lies in shells that aren't named, such as most elements' outer s, or in no orbital, as between the atoms. Most metals' empty p shells aren't projected on, so their neighbours' counts and shares take in part of that weight.", "The empty d shell of Ca is projected on for the shares, and not for the counts.", "The d shell of Ca is wide enough to take in part of the neighbours' states, so its weight in the filled states can be too high.", "These states are calculated without spin–orbit coupling, which would split Se 4p.", "The remaining notes are on the crystal's structure and ground state.", "The gap in r²SCAN+rVV10 is typically 20 to 30% too narrow, by our tests."], "values": {"filled_shells": {"Ga 4s": {"electrons_per_atom": 1.0, "centre_eV": -6.89, "lower_mark_eV": -13.2, "upper_mark_eV": -3.9}, "Ga 4p": {"electrons_per_atom": 1.8, "centre_eV": null, "lower_mark_eV": null, "upper_mark_eV": -1.3}, "Al 3p": {"electrons_per_atom": 1.6, "centre_eV": null, "lower_mark_eV": null, "upper_mark_eV": -1.5}, "Se 4p": {"electrons_per_atom": 4.7, "centre_eV": -2.02, "lower_mark_eV": -4.7, "upper_mark_eV": -0.6}}, "shares_within_0.3_eV_of_the_valence_band_top_percent": {"Se 4p": 93, "Ca 3d": 2, "Ga 4p": 2, "Al 3p": 1, "the rest": 2}, "shares_within_0.3_eV_of_the_conduction_band_bottom_percent": {"Ga 4s": 39, "Se 4p": 31, "Ca 3d": 9, "Al 3p": 3, "Ga 4p": 2, "the rest": 16}, "shares_of_the_highest_filled_state_percent": {"Se 4p": 95, "Ca 3d": 2, "Ga 4p": 1, "the rest": 2}, "shares_of_the_lowest_empty_state_percent": {"Ga 4s": 37, "Se 4p": 29, "Ca 3d": 15, "the rest": 19}}, "structure": {"origin_choice": 2, "cell": {"a": 7.474, "c": 6.202}, "sites": [["Ca", "2a", 0.25, 0.25, 0], ["Ga", "2c", 0.75, 0.25, 0], ["Al", "2d", 0.75, 0.25, 0.5], ["Se", "8m", 0.0757, 0.9243, 0.249]], "relaxed_in": "r²SCAN+rVV10", "starting_structure": "a calculated one, made by putting other elements into a structure from the Materials Project or the Crystallography Open Database and relaxing it with the learned potential PET-OMat"}, "ground_state": {"method": "r²SCAN+rVV10", "program": "our DFT code", "energy_above_hull_meV_per_atom": 13, "magnetic_order": "none"}, "notes_on_the_results": {"notes": ["Part of Ga 4p lies far down, among the s bands, which pull its lower mark down to −12.5 eV, and can pull its centre too, which comes out at −5.64 eV, so neither is given as a value.", "Part of Al 3p lies far down, among the s bands, which pull its lower mark down to −12.7 eV, and can pull its centre too, which comes out at −5.99 eV, so neither is given as a value."]}, "run_times": {"this_property": ["Our DFT code, r²SCAN+rVV10 single point with density of states, 2 runs (14 atoms, 4×4×4 k-mesh, 576-point k-mesh for the density of states): 24 to 45 s each on 16 vCPUs (AMD EPYC).", "Of these, the runs added for the analysis of the shells (methods run: r²SCAN+rVV10) used 12 vCPU-minutes.", "Of these, the runs added for the analysis of the band edges (methods run: r²SCAN+rVV10) used 6.4 vCPU-minutes.", "A calculation may also rest on runs that weren't added for it."]}}